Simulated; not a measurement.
{"material": "amorphous SiO₂/largely crystalline HfO₂ with an oxide layer of 75% Sm and 25% Ta", "family": "dipole layers between amorphous silica and largely crystalline hafnia", "design": {"dopant": "Sm", "codopant": "Ta", "share": 25}, "added_cations_1e14_per_cm2": {"Sm": 5.44, "Ta": 1.81}, "method": "Learned potentials made this structure. NEP89 quenched the two films, and PET-MAD relaxed them, and then, with every mass set to 25 u, melted the middle of the stack at 5000 K, held it at 3200 K for 4.5 ps, cooled it to 1400 K in 9 ps and then to 100 K, and relaxed it. r²SCAN in our DFT code at 500 eV (PAW, Γ point, dipole correction) then relaxed it for up to 12 steps, towards 0.12 eV/Å. Atoms tagged 0 stayed where the potentials put them, and those tagged 2 moved as one body. The undoped stacks' and crystalline oxides' values were calculated beforehand in our DFT code, with the same PAW files. A threshold shift is the vacuum step of a blank, which is the same stack with a layer of HfO₂, less this stack's. The learned potential is poor for open 4f shells, so it melted Y in place of Sm, and only the DFT relaxation tells the two apart. There Sm is trivalent, with its 4f electrons held in the core, so their levels are left out of the gap.", "check_against_measurements": "This method missed its check: for six elements, differences between mean shifts were 0.32 V off, where 0.25 was allowed and predicting no change gives 0.44. That supports a large change's direction, and not its size. The other quantities are unchecked. No measured shift was compared for Sm.", "limits": "There is no silicon channel, gate metal or fixed charge, and the layer was put at the interface by hand. The potentials have no explicit long-range electrostatics. PET-MAD's energies favour large dipoles more than r²SCAN's do, so it probably exaggerates differences between layers. The slab's free faces can set its gap. The melt's height is fixed by an assumed volume for each oxide, which the added thickness mostly repeats.", "note": "This is one small glass. Its step scatters from glass to glass by 0.6 to 1.2 V, depending on the layer, so only the mean of many is a prediction. A state's shares are as our DFT code divides it among the atoms, and another division would give other shares.", "caution": "Some of these results are doubtful; see the notes after them.", "zero_of_the_shifts": "The blank only adds HfO₂ to HfO₂, which should shift nothing, yet its vacuum step lies 0.26 ± 0.05 V from that of the stack with no layer, for an unknown cause. So the zero of these shifts is unsure by about that much, and those from the blank were mostly more negative than the measured ones.", "threshold_shift_of_all_cells_V": {"mean": -0.351, "standard_error": 0.07, "cells": 128, "mean_from_the_stack_with_no_layer": -0.087}, "r2SCAN": {"vacuum_step_hafnia_less_silica_eV": -0.602, "slab_gap_eV": 3.748, "highest_filled_state_shares": {"O": 0.94, "Si": 0.0, "Hf": 0.04, "Sm": 0.02, "Ta": 0.0}, "lowest_empty_state_shares": {"O": 0.65, "Si": 0.26, "Hf": 0.02, "Sm": 0.06, "Ta": 0.01}, "threshold_shift_V": -1.401, "largest_force_left_eV_per_angstrom": 0.059, "dopants": {"Sm": {"effective_coordination_number": 5.68, "oxygen_bond_angstrom": 2.343, "share_of_its_oxygens_on_Si": 0.35, "share_of_its_oxygens_on_Hf": 0.65}, "Ta": {"effective_coordination_number": 5.76, "oxygen_bond_angstrom": 2.009, "share_of_its_oxygens_on_Si": 0.15, "share_of_its_oxygens_on_Hf": 0.77}}, "Si_O_Si_bridges": 42, "oxygens_on_one_Si": 12, "O_O_bonds": 0}, "structure_from_the_learned_potentials": {"cell_angstrom": [10.5, 10.5, 30.0], "elements": "O O Si O Si Si Si O O O O Si O O O O O O O Si O Si O Si O Si Si O O Si O Si O O O O O Si O O Si O Si Si O O Si O O O O Si Si O O O Si O Si O O O O O O O O Si O Si Si O Hf O O Hf O Hf O O Hf O Hf O O O O O Hf Hf O O Hf O O O O Hf O O Hf O O O O O O O Hf Hf O O O O Hf O Hf O Hf Hf O O Hf Hf Hf O O Hf O O Hf O Hf O O O O Hf O Hf O O O O O Sm O Sm Ta O O Sm O O O O Sm Ta O O O Sm Sm O O O", "tags": "0111000110110110100101010110110110111100010001011111101100011000100111012211111112222121122112112121121111221221212222211222112122222111221121211111111111111111111111", "positions_angstrom": [[1.367, 3.552, 9.124], [0.68, 4.904, 11.339], [6.819, 4.969, 9.594], [5.793, 4.527, 12.52], [2.68, 0.043, 7.329], [1.785, 3.06, 7.628], [7.221, 2.867, 6.013], [4.398, 9.328, 13.065], [6.313, 8.639, 11.349], [1.906, 1.447, 7.561], [6.816, 0.722, 11.201], [4.84, 8.3, 11.941], [5.672, 4.278, 8.716], [9.107, 5.425, 16.491], [4.57, 6.777, 12.506], [3.459, 10.0, 8.675], [4.194, 0.37, 15.059], [0.466, 3.497, 6.703], [2.461, 7.602, 8.655], [3.765, 9.346, 14.547], [6.526, 1.433, 5.612], [9.505, 6.89, 17.034], [8.234, 2.994, 7.365], [7.294, 9.78, 10.697], [9.153, 5.465, 6.635], [4.825, 5.458, 11.584], [0.759, 1.816, 11.918], [6.089, 9.77, 6.846], [8.833, 9.415, 11.064], [6.395, 1.24, 12.707], [8.081, 5.749, 8.954], [10.39, 9.738, 10.843], [2.076, 2.708, 11.528], [5.876, 3.805, 6.226], [2.129, 9.336, 14.446], [0.173, 0.849, 10.8], [5.846, 5.982, 10.435], [1.928, 4.097, 10.627], [10.291, 7.312, 7.948], [7.688, 7.738, 7.424], [4.943, 3.433, 7.537], [1.383, 0.969, 13.168], [8.811, 6.591, 7.756], [9.366, 3.856, 6.483], [3.839, 0.305, 6.182], [3.721, 8.438, 10.785], [5.399, 0.698, 6.578], [3.402, 4.82, 10.943], [0.427, 4.784, 14.015], [8.63, 4.884, 12.63], [0.279, 7.664, 16.409], [10.21, 4.444, 12.623], [7.318, 3.968, 12.215], [5.242, 8.067, 8.636], [7.418, 3.85, 10.6], [10.128, 2.805, 12.46], [3.756, 8.474, 9.207], [8.5, 3.417, 5.094], [6.584, 8.789, 8.013], [4.896, 1.764, 12.747], [9.856, 6.648, 18.618], [1.533, 9.385, 7.033], [3.312, 3.668, 7.326], [7.314, 9.8, 9.062], [6.953, 0.189, 13.777], [0.505, 9.265, 9.426], [5.182, 1.82, 7.768], [0.886, 9.962, 13.664], [7.408, 2.563, 13.004], [5.356, 0.605, 16.253], [1.046, 8.33, 8.212], [0.565, 9.214, 12.252], [8.447, 9.656, 23.372], [4.949, 0.591, 24.899], [4.676, 7.08, 17.893], [0.275, 3.99, 15.858], [1.315, 9.327, 21.226], [5.128, 5.274, 19.175], [8.516, 9.368, 21.044], [5.058, 9.368, 21.245], [10.414, 2.833, 20.83], [10.194, 5.524, 23.09], [1.442, 4.405, 23.376], [3.197, 0.268, 23.088], [3.195, 5.515, 23.081], [10.462, 5.996, 20.777], [10.197, 0.273, 23.08], [4.841, 6.925, 20.549], [1.259, 5.379, 19.276], [6.697, 6.991, 24.472], [1.445, 0.59, 24.9], [3.809, 4.03, 15.024], [0.037, 9.607, 16.835], [1.442, 3.032, 24.85], [4.906, 2.892, 19.268], [1.638, 2.576, 15.71], [4.942, 3.033, 24.854], [8.624, 5.401, 19.785], [3.194, 2.989, 22.894], [5.029, 4.364, 21.24], [6.455, 2.894, 20.745], [8.444, 5.844, 24.906], [1.499, 4.893, 17.229], [1.554, 1.504, 21.188], [1.526, 4.093, 21.15], [3.118, 9.829, 19.528], [10.195, 8.246, 22.893], [6.696, 8.245, 22.889], [6.61, 7.992, 20.705], [10.196, 6.994, 24.478], [4.946, 5.842, 24.895], [1.89, 7.229, 19.782], [10.197, 2.997, 22.892], [8.456, 3.851, 21.235], [3.197, 6.988, 24.469], [3.196, 8.241, 22.885], [10.198, 1.74, 24.474], [6.698, 0.272, 23.082], [6.697, 1.738, 24.478], [3.31, 2.924, 20.726], [9.008, 2.983, 15.835], [8.447, 0.59, 24.9], [1.446, 9.655, 23.371], [3.196, 1.738, 24.478], [10.237, 7.953, 20.717], [7.074, 4.179, 19.041], [8.446, 8.285, 24.846], [3.274, 8.249, 20.771], [4.945, 8.283, 24.843], [8.448, 3.032, 24.848], [4.946, 4.4, 23.375], [6.697, 5.52, 23.084], [8.446, 4.407, 23.378], [6.409, 6.41, 16.019], [7.205, 1.298, 19.779], [8.25, 6.867, 21.098], [1.448, 8.284, 24.844], [4.947, 9.654, 23.372], [10.02, 1.179, 19.745], [8.482, 10.402, 19.214], [1.448, 5.843, 24.902], [10.338, 9.266, 19.021], [6.691, 2.993, 22.897], [1.41, 0.188, 17.621], [10.22, 10.171, 14.775], [7.187, 4.113, 16.678], [2.389, 1.988, 19.074], [3.25, 2.358, 13.944], [6.332, 7.838, 17.264], [6.093, 9.668, 16.518], [8.317, 8.004, 17.008], [8.316, 1.038, 15.18], [3.16, 4.645, 19.284], [6.401, 1.846, 16.027], [6.672, 9.22, 19.032], [4.856, 1.64, 21.309], [5.064, 0.436, 19.476], [1.42, 0.309, 19.586], [10.144, 3.996, 19.189], [6.937, 6.651, 18.916], [4.402, 1.033, 17.458], [4.17, 5.999, 15.849], [3.277, 3.065, 17.34], [8.88, 0.177, 17.201], [4.171, 8.109, 15.42], [5.039, 4.535, 17.262]]}, "structure_after_r2SCAN": {"cell_angstrom": [10.5, 10.5, 30.0], "elements": "O O Si O Si Si Si O O O O Si O O O O O O O Si O Si O Si O Si Si O O Si O Si O O O O O Si O O Si O Si Si O O Si O O O O Si Si O O O Si O Si O O O O O O O O Si O Si Si O Hf O O Hf O Hf O O Hf O Hf O O O O O Hf Hf O O Hf O O O O Hf O O Hf O O O O O O O Hf Hf O O O O Hf O Hf O Hf Hf O O Hf Hf Hf O O Hf O O Hf O Hf O O O O Hf O Hf O O O O O Sm O Sm Ta O O Sm O O O O Sm Ta O O O Sm Sm O O O", "tags": "0111000110110110100101010110110110111100010001011111101100011000100111012211111112222121122112112121121111221221212222211222112122222111221121211111111111111111111111", "positions_angstrom": [[1.367, 3.552, 9.124], [0.698, 4.864, 11.363], [6.827, 4.957, 9.599], [5.824, 4.509, 12.516], [2.68, 0.043, 7.329], [1.785, 3.06, 7.628], [7.221, 2.867, 6.013], [4.54, 9.321, 13.034], [6.35, 8.577, 11.298], [1.906, 1.447, 7.561], [6.949, 0.677, 11.211], [4.884, 8.264, 11.912], [5.672, 4.278, 8.716], [9.261, 5.406, 16.463], [4.568, 6.756, 12.47], [3.459, 10.0, 8.675], [4.339, 0.333, 15.052], [0.466, 3.497, 6.703], [2.461, 7.602, 8.655], [3.913, 9.328, 14.514], [6.526, 1.433, 5.612], [9.69, 6.816, 17.106], [8.234, 2.994, 7.365], [7.345, 9.722, 10.694], [9.153, 5.465, 6.635], [4.838, 5.424, 11.587], [0.743, 1.762, 11.958], [6.089, 9.77, 6.846], [8.864, 9.272, 11.035], [6.488, 1.2, 12.702], [8.081, 5.749, 8.954], [10.407, 9.676, 10.876], [2.053, 2.64, 11.507], [5.876, 3.805, 6.226], [2.289, 9.294, 14.365], [0.121, 0.794, 10.86], [5.845, 5.958, 10.43], [1.93, 4.052, 10.645], [10.291, 7.312, 7.948], [7.688, 7.738, 7.424], [4.943, 3.433, 7.537], [1.344, 0.922, 13.214], [8.811, 6.591, 7.756], [9.366, 3.856, 6.483], [3.839, 0.305, 6.182], [3.738, 8.447, 10.783], [5.399, 0.698, 6.578], [3.413, 4.757, 10.968], [0.484, 4.736, 14.031], [8.659, 4.869, 12.633], [0.504, 7.59, 16.556], [10.234, 4.412, 12.654], [7.35, 3.947, 12.213], [5.242, 8.067, 8.636], [7.442, 3.842, 10.594], [10.137, 2.779, 12.492], [3.756, 8.474, 9.207], [8.5, 3.417, 5.094], [6.584, 8.789, 8.013], [4.988, 1.708, 12.68], [9.986, 6.476, 18.676], [1.533, 9.385, 7.033], [3.312, 3.668, 7.326], [7.314, 9.8, 9.062], [7.032, 0.146, 13.771], [0.505, 9.265, 9.426], [5.182, 1.82, 7.768], [0.963, 9.881, 13.71], [7.46, 2.549, 12.996], [5.469, 0.55, 16.274], [1.046, 8.33, 8.212], [0.583, 9.157, 12.286], [8.564, 9.599, 23.524], [5.066, 0.535, 25.051], [4.811, 7.156, 18.03], [0.364, 3.96, 15.897], [1.434, 9.289, 21.38], [5.246, 5.202, 19.33], [8.622, 9.324, 21.215], [5.163, 9.297, 21.386], [10.509, 2.768, 20.989], [10.311, 5.467, 23.242], [1.559, 4.348, 23.528], [3.314, 0.211, 23.239], [3.312, 5.458, 23.233], [10.544, 5.944, 20.9], [10.314, 0.216, 23.231], [4.976, 6.858, 20.672], [1.355, 5.307, 19.411], [6.813, 6.934, 24.624], [1.561, 0.533, 25.052], [3.947, 4.04, 15.094], [0.125, 9.519, 17.026], [1.559, 2.975, 25.002], [5.066, 2.87, 19.401], [1.712, 2.546, 15.728], [5.058, 2.977, 25.006], [8.732, 5.354, 19.916], [3.311, 2.933, 23.046], [5.145, 4.314, 21.388], [6.586, 2.839, 20.892], [8.56, 5.787, 25.058], [1.62, 4.837, 17.314], [1.663, 1.469, 21.328], [1.625, 4.035, 21.292], [3.189, 9.643, 19.621], [10.312, 8.19, 23.045], [6.812, 8.188, 23.041], [6.728, 7.962, 20.84], [10.313, 6.937, 24.63], [5.062, 5.785, 25.047], [2.0, 7.124, 19.982], [10.314, 2.94, 23.044], [8.57, 3.802, 21.38], [3.313, 6.932, 24.621], [3.312, 8.184, 23.037], [10.314, 1.683, 24.626], [6.814, 0.216, 23.234], [6.813, 1.681, 24.629], [3.444, 2.875, 20.893], [9.151, 2.93, 15.885], [8.564, 0.533, 25.052], [1.562, 9.598, 23.523], [3.313, 1.682, 24.63], [10.338, 7.904, 20.908], [7.181, 4.151, 19.184], [8.562, 8.229, 24.997], [3.4, 8.147, 20.924], [5.062, 8.226, 24.995], [8.564, 2.975, 25.0], [5.062, 4.344, 23.527], [6.813, 5.463, 23.236], [8.563, 4.35, 23.529], [6.493, 6.394, 16.148], [7.347, 1.261, 19.933], [8.359, 6.826, 21.226], [1.565, 8.227, 24.996], [5.064, 9.598, 23.523], [10.161, 1.089, 19.926], [8.603, 10.359, 19.381], [1.565, 5.786, 25.053], [10.435, 9.151, 19.184], [6.808, 2.936, 23.048], [1.442, 0.182, 17.796], [10.367, 9.998, 14.897], [7.241, 4.116, 16.706], [2.737, 1.754, 19.28], [3.333, 2.374, 13.932], [6.488, 7.801, 17.38], [6.262, 9.652, 16.592], [8.524, 7.957, 17.1], [8.446, 0.924, 15.264], [3.26, 4.568, 19.424], [6.479, 1.819, 16.058], [6.838, 9.168, 19.152], [4.98, 1.604, 21.456], [5.119, 0.395, 19.539], [1.557, 0.223, 19.771], [10.268, 3.902, 19.338], [7.065, 6.61, 19.021], [4.492, 0.965, 17.455], [4.02, 6.049, 16.068], [3.349, 2.987, 17.436], [8.995, 0.123, 17.377], [4.34, 8.122, 15.409], [5.09, 4.552, 17.414]]}, "notes_on_the_results": {"known_limit": "Where our DFT code holds a lanthanide's 4f shell in the core, it uses pslibrary's PAW files with an added f projector. That projector was set by agreement with VASP, so a repeat in VASP isn't wholly independent. "}, "run_times": ["melt and quench of 2 cells with the learned potential PET-MAD, 64 runs (166 atoms): 3,091 to 5,809 s each on 4 vCPUs (AMD EPYC, Intel Xeon).", "r²SCAN relaxation in our DFT code, 128 runs (166 atoms): 147 to 1,119 s each on 16 vCPUs (AMD EPYC, Intel Xeon).", "HSE06 single point in our DFT code, 4 runs (166 atoms): 480 to 665 s each on 16 vCPUs (AMD EPYC)."]}